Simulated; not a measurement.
{"formula": "La2CoScO6", "space_group": "Fm-3m", "property": "band gap", "method": {"name": "HSE06, without phonons or spin–orbit coupling, but for the values that name the coupling", "program": "dft", "known_error": "In our tests on eight compounds of Cr, Fe, Co or Ni without moments, HSE06's gap was always wider than the measured one, by 0.5 to 2.3 eV, about as much as it lay above plain r²SCAN's."}, "notes": ["If this gap lies between the filled and the empty d levels of Co, HSE06 may overstate it, since in pyrite it sets such levels over 1 eV farther apart than GW does (Zhang and Jiang, 2021, Front. Chem. 9, 747972)."], "structure": {"cell": {"a": 7.802}, "sites": [["La", "8c", 0.25, 0.25, 0.25], ["Co", "4a", 0, 0, 0], ["Sc", "4b", 0.5, 0.5, 0.5], ["O", "24e", 0.2408, 0, 0]], "relaxed_in": "r²SCAN+U (U = 2.3 eV on Co)", "starting_structure": "a calculated one from the Alexandria database"}, "values": {"band_gap_eV": 4.2, "gap_type": "indirect", "valence_top_at": "X", "conduction_bottom_at": "Γ", "least_direct_gap_eV": 4.65, "least_direct_gap_at": "Γ", "band_gap_with_spin_orbit_eV": 4.17}, "ground_state": {"method": "r²SCAN+U", "program": "dft", "energy_above_hull_meV_per_atom": 44, "band_gap_eV": 3.27, "magnetic_order": "none"}, "notes_on_the_results": {"notes": ["The gap with spin–orbit coupling is HSE06's, less the 0.03 eV that the coupling takes from the gap in r²SCAN on this structure.", "The remaining notes are on the crystal's structure and ground state.", "The crystal lies 44 meV per atom above another structure of this formula, one from our own calculations in space group P2_1/c."]}, "run_times": {"this_property": ["HSE06 single point (10 atoms, 4×4×4 k-mesh): 8 s on 16 vCPUs (AMD EPYC).", "r²SCAN single point, 2 runs (10 atoms): 6 s (4×4×4 k-mesh) and 7 s (7×7×7 k-mesh) on 4 vCPUs (AMD EPYC).", "r²SCAN single point with band energies, 2 runs (10 atoms, 4×4×4 k-mesh): 6 s (bands at 6 k-points) and 7 s (bands at 33 k-points) on 4 vCPUs (AMD EPYC).", "r²SCAN+SOC single point with band energies (10 atoms, 4×4×4 k-mesh, with a search for the band edges over many further k-points): 6 s on 16 vCPUs (AMD EPYC).", "Together these used 5.5 vCPU-minutes.", "Of these, the runs added for a hybrid functional (methods run: HSE06) used 2.1 vCPU-minutes.", "Of these, the runs added for a study of the band edges with spin–orbit coupling (methods run: r²SCAN, r²SCAN+SOC) used 3.3 vCPU-minutes.", "A calculation may also rest on runs that weren't added for it."]}}